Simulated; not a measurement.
{"formula": "GeI2O6F2", "space_group": "P2_1", "property": "electric field gradients and quadrupole couplings", "method": {"name": "r²SCAN+rVV10", "program": "dft", "known_error": "In our tests on 74 crystals, 83 quadrupole couplings of various elements lay typically 10% from the measured ones, and within 25% four times in five, though small ones can be far off."}, "notes": ["The gradients are for atoms at rest. Vzz is the tensor's principal value of largest size. A coupling is the size of eQVzz/h, for the isotope's tabulated quadrupole moment Q (Stone, IAEA, INDC(NDS)-0833, 2021). A site's number counts its element's sites in the structure's order.", "Spin–orbit coupling is left out, which can move the gradients at and beside I. In our tests it moved some heavy elements' by next to nothing, and Bi's in Bi₂Se₃ by over half.", "The remaining notes are on the crystal's structure and ground state.", "The gap in r²SCAN+rVV10 is typically 20 to 30% too narrow, by our tests."], "values": {"sites": {"Ge": {"Vzz_1e21_V_per_m2": 2.61, "asymmetry": 0.61, "isotope": "73Ge", "quadrupole_coupling_size_MHz": 12.4, "highest_NQR_line_MHz": 2.0}, "I1": {"Vzz_1e21_V_per_m2": -62.0, "asymmetry": 0.13, "Vzz_axis": "at 45° to its shortest bond (to O)", "isotope": "127I", "quadrupole_coupling_size_MHz": 1032, "highest_NQR_line_MHz": 309}, "I2": {"Vzz_1e21_V_per_m2": -62.7, "asymmetry": 0.15, "Vzz_axis": "at 42° to its shortest bond (to O)", "isotope": "127I", "quadrupole_coupling_size_MHz": 1043, "highest_NQR_line_MHz": 311}, "O1": {"Vzz_1e21_V_per_m2": 14.8, "asymmetry": 0.28, "isotope": "17O", "quadrupole_coupling_size_MHz": 9.14, "highest_NQR_line_MHz": 2.7}, "O2": {"Vzz_1e21_V_per_m2": 15.7, "asymmetry": 0.41, "isotope": "17O", "quadrupole_coupling_size_MHz": 9.69, "highest_NQR_line_MHz": 2.82}, "O3": {"Vzz_1e21_V_per_m2": 14.7, "asymmetry": 0.3, "isotope": "17O", "quadrupole_coupling_size_MHz": 9.08, "highest_NQR_line_MHz": 2.68}, "O4": {"Vzz_1e21_V_per_m2": 14.0, "asymmetry": 0.33, "isotope": "17O", "quadrupole_coupling_size_MHz": 8.66, "highest_NQR_line_MHz": 2.55}, "O5": {"Vzz_1e21_V_per_m2": 15.5, "asymmetry": 0.18, "isotope": "17O", "quadrupole_coupling_size_MHz": 9.62, "highest_NQR_line_MHz": 2.87}, "O6": {"Vzz_1e21_V_per_m2": 15.7, "asymmetry": 0.41, "isotope": "17O", "quadrupole_coupling_size_MHz": 9.72, "highest_NQR_line_MHz": 2.83}, "F1": {"Vzz_1e21_V_per_m2": 14.6, "asymmetry": 0.23}, "F2": {"Vzz_1e21_V_per_m2": 13.4, "asymmetry": 0.38}}}, "structure": {"cell": {"a": 5.203, "b": 9.444, "c": 6.154, "beta": 105.61}, "sites": [["Ge", "2a", 0.1892, 0, 0.292], ["I", "2a", 0.1979, 0.3923, 0.3649], ["I", "2a", 0.4228, 0.6172, 0.0487], ["O", "2a", 0.0501, 0.88, 0.471], ["O", "2a", 0.1332, 0.6062, 0.7988], ["O", "2a", 0.1472, 0.5777, 0.2852], ["O", "2a", 0.3309, 0.1281, 0.1212], ["O", "2a", 0.4851, 0.4323, 0.1236], ["O", "2a", 0.4844, 0.4025, 0.6178], ["F", "2a", 0.0901, 0.8743, 0.0665], ["F", "2a", 0.2866, 0.127, 0.5208]], "relaxed_in": "r²SCAN+rVV10", "starting_structure": "a guess, made by putting other elements into another crystal's structure, and relaxing or resizing it with learned potentials"}, "ground_state": {"method": "r²SCAN+rVV10", "program": "dft", "energy_above_hull_meV_per_atom": 0, "magnetic_order": "none"}, "notes_on_the_results": {"notes": ["By Löwdin's projections, I1's p orbital along the axis of Vzz holds 1.13 electrons, and the two across it 0.81 each on average; I2's p orbital along the axis of Vzz holds 1.14 electrons, and the two across it 0.81 each on average. These counts move charge from anions to cations, so they compare only between sites with like neighbours, and to about 0.03 electron. In our tests such counts followed large changes of a gradient, but not always those of about 10%."]}, "run_times": {"this_property": ["r²SCAN+rVV10 single point with electric field gradients (22 atoms, 120 k-points): 25 s on 16 vCPUs (Intel Xeon).", "r²SCAN+rVV10 single point (22 atoms, 120 k-points): 54 s on 16 vCPUs (Intel Xeon).", "Together these used 21 vCPU-minutes."]}}